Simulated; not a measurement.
{"formula": "ZrNbSn", "space_group": "I4/mmm", "property": "orbital make-up of the electronic states", "method": {"name": "r²SCAN, with Löwdin's projections of the states", "program": "our DFT code", "known_error": "In our tests on 61 crystals, our DFT code and VASP agreed within 0.05 eV on a centre and 1 point on a share nine times in ten, but another choice of orbitals often changes a share by 10 to 60% of itself, and typically moves a centre by 0.1 eV, or by 0.3 for an early metal's d and 0.7 for a metal's p."}, "notes": ["Our DFT code projects the states on free atoms' orbitals, made orthogonal by Löwdin's method, and our own script averages over energy, so counts and shares are approximate.", "A shell's centre is the mean energy of the middle 80% of its filled states, over all its element's atoms, and its marks are the means around their 10% and 90% points. Its count includes its share of the bonds, so a formally empty shell has one too.", "Energies are from the Fermi level, and states are counted down to −17 eV. A shell may have gaps between its marks, so its centre is a mean and needn't be a level. Weight in a distant band can pull a mark far out, and the centre too.", "Densities of states are of both spins, and are converged to about 5%, except beside narrow peaks and in dips. Those at the Fermi level are averaged over about 0.1 eV, so beside a steep edge they take in its tail.", "The rest of the states lies in shells that aren't named, such as most elements' outer s, or in no orbital, as between the atoms. Most metals' empty p shells aren't projected on, so their neighbours' counts and shares take in part of that weight.", "These states are calculated without spin–orbit coupling, which would split Sn 5p."], "structure": {"cell": {"a": 4.051, "c": 15.545}, "sites": [["Zr", "4e", 0, 0, 0.1725], ["Nb", "4c", 0, 0.5, 0], ["Sn", "4e", 0, 0, 0.3631]], "relaxed_in": "r²SCAN", "starting_structure": "a calculated one from the Alexandria database"}, "values": {"filled_shells": {"Zr 4d": {"electrons_per_atom": 3.1, "centre_eV": -1.67, "lower_mark_eV": -4.9, "upper_mark_eV": -0.3}, "Nb 4d": {"electrons_per_atom": 4.3, "centre_eV": -1.77, "lower_mark_eV": -4.2, "upper_mark_eV": -0.4}, "Sn 5s": {"electrons_per_atom": 1.3, "centre_eV": -8.04, "lower_mark_eV": -8.8, "upper_mark_eV": -5.8}, "Sn 5p": {"electrons_per_atom": 3.0, "centre_eV": -2.76, "lower_mark_eV": -4.4, "upper_mark_eV": -1.4}}, "states_at_the_fermi_level_per_eV_per_atom": 0.5, "mean_states_per_eV_per_atom_in_ranges_from_the_fermi_level": {"−1.5 to 0 eV": 0.89, "−0.3 to 0 eV": 0.74, "0 to 0.3 eV": 0.37, "0 to 1.5 eV": 0.54}, "shares_at_the_fermi_level_percent": {"Zr 4d": 42, "Nb 4d": 40, "Sn 5p": 8, "the rest": 10}, "states_at_the_fermi_level_per_eV_per_atom_of_its_element": {"Zr 4d": 0.63, "Nb 4d": 0.6, "Sn 5s": 0.006, "Sn 5p": 0.12}}, "ground_state": {"method": "r²SCAN", "program": "our DFT code", "energy_above_hull_meV_per_atom": 0, "magnetic_order": "none"}, "notes_on_the_results": {"notes": ["Within 1.5 eV of the Fermi level the density of states, per eV and atom and averaged over about 0.1 eV, is highest (1.14) at −1.00 eV. It stays above half of that from −2.53 to −0.03 eV, which reaches beyond those 1.5 eV. Within 1.5 eV of the Fermi level it is lowest (0.27) at +0.35 eV."]}, "run_times": {"this_property": ["Our DFT code, r²SCAN single point with density of states (6 atoms, 9×9×9 k-mesh, 17×17×17 k-mesh for the density of states): 18 s on 16 vCPUs (AMD EPYC)."]}}